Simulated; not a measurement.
{"formula": "Ti3Ir", "space_group": "Pm-3n", "property": "surface energy and work function", "of": {"face": "(1 1 0)", "terminations": ["Ti, with Ti at 0.88 Å and Ir at 1.77 Å beneath it as cut", "Ti, with Ir at 0.88 Å beneath it as cut"]}, "method": {"name": "r²SCAN on a slab", "program": "dft", "known_error": "In our r²SCAN tests on four faces of Fe and Ni, work functions were 0.25 to 1.0 eV too low, and Fe's mean surface energy matched measurement; other magnets' are untested."}, "notes": ["The slab was started in the crystal's magnetic order, and no other was tried at the face.", "The surface stress is rough: in our test on one face of a metal, it went from 0.8 to 1.9 N/m with the mesh and the thickness.", "The moments are sizes, for each element's outermost atoms, however deep those lie. Each is within a sphere whose radius is about 0.4 of its atom's shortest bond, so a change in that bond at the face changes the value by that alone.", "The cut breaks 39.5 Ti–Ti (2.50 to 3.06 Å) and 22.6 Ti–Ir (2.80 Å) bonds per nm², for the two new faces together.", "The slab's two sides differ, so its energy and stress are their means, and any pair of numbers is in the order of the terminations.", "The slab is bare and stoichiometric. A learned potential (PET-OMat) chose its cut and starting positions, from which r²SCAN relaxed it, with its middle held. A reconstruction may have been missed, and no other thickness was tried.", "The values leave out spin–orbit coupling."], "caution": "The crystal's structure or ground state is in some doubt; see the notes after the results.", "structure": {"cell": {"a": 5.004}, "sites": [["Ti", "6c", 0.25, 0, 0.5], ["Ir", "2a", 0, 0, 0]], "relaxed_in": "r²SCAN", "starting_structure": "a measured one from the Crystallography Open Database", "slab": {"atoms": 24, "thickness_A": 10.6, "surface_cell": {"a": 5.0, "b": 7.08, "gamma": 90.0}}}, "values": {"mean_surface_energy_J_per_m2": 2.24, "work_function_eV": [3.78, 3.79], "mean_tensile_surface_stress_averaged_over_directions_N_per_m": 0.6, "outer_atoms_move_out_from_slab_middle_A": [{"Ti": -0.33}, {"Ti": -0.15}], "moment_within_spheres_of_topmost_atoms_μB": [{"Ti": 0.57}, {"Ti": 0.31}], "their_moment_within_spheres_in_the_crystal_μB": [{"Ti": 0.34}, {"Ti": 0.3}]}, "ground_state": {"method": "r²SCAN", "program": "dft", "energy_above_hull_meV_per_atom": 0, "magnetic_order": "ferrimagnetic", "kind_of_order_is_decided_in_this_method": false}, "notes_on_the_results": {"notes": ["Another cut of this face gives 2.18 J/m².", "The remaining notes are on the crystal's structure and ground state.", "The magnetic order is undecided, since the lowest states are too close to rank with confidence. DFT often gives a metal weak moments that the real one lacks, so this one's may not be real."]}, "run_times": {"this_property": ["The learned potential PET-OMat, first guess at the structure, which DFT may not use (8 atoms): 7 s on 4 vCPUs (Intel Xeon).", "The learned potential PET-OMat, screening and relaxations of candidate slabs, 4 runs (at most 96 atoms): from 44 s (1 face) to 90 s (8 faces) on 16 vCPUs, summing to 3.8 min.", "r²SCAN relaxation in a fixed cell, 4 runs (spin-polarised, cell with vacuum): from 4.4 min (24 atoms, 48 k-points, 5 steps) to 46 min (48 atoms, 32 k-points, 6 steps) on 16 vCPUs, summing to 1.8 h.", "r²SCAN relaxation in a fixed cell (32 atoms, 36 k-points, spin-polarised, cell with vacuum, 6 steps): 2.2 h on 32 vCPUs (Intel Xeon).", "r²SCAN single point, 10 runs (spin-polarised): from 46 s (8 atoms, 1,573 k-points) to 19 min (32 atoms, 64 k-points, cell with vacuum) on 16 vCPUs, summing to 50 min.", "r²SCAN relaxation in a fixed cell, with its SCF unconverged, 3 runs (spin-polarised, cell with vacuum): from 35 min (32 atoms, 36 k-points) to 1.8 h (64 atoms, 18 k-points) on 16 vCPUs (Intel Xeon), summing to 3.2 h.", "r²SCAN relaxation in a fixed cell, out of memory (64 atoms, 18 k-points, spin-polarised, cell with vacuum): 2 s on 32 vCPUs (AMD EPYC).", "Together these used 163 vCPU-hours.", "These runs were for 6 cuts of its faces together."]}}